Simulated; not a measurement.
{"formula": "C10H8CdN2O4S", "space_group": "P-42_1m", "property": "spin–orbit splittings at the band edges", "method": {"name": "r²SCAN with spin–orbit coupling", "program": "dft", "known_error": "In our tests on 11 semiconductors with no atom heavier than tellurium, r²SCAN's split-off energies were typically 5% under the measured ones (in Carrier and Wei, arXiv:cond-mat/0403409), while its gaps are usually too narrow, and its spin splittings have had only one test against measurement (Sakano et al., arXiv:1205.3005)."}, "notes": ["The bands, and so the gap, were made self-consistent with spin–orbit coupling, with no atom moved.", "The remaining notes are on the crystal's structure and ground state.", "The gap in r²SCAN+rVV10 is typically 20 to 30% too narrow, by our tests."], "structure": {"cell": {"a": 6.857, "c": 11.794}, "sites": [["N", "2c", 0, 0.5, 0.155], ["N", "2c", 0, 0.5, 0.7564], ["H", "4e", 0.2127, 0.7127, 0.164], ["H", "4e", 0.2115, 0.7115, 0.7493], ["H", "4e", 0.2228, 0.7228, 0.3711], ["H", "4e", 0.2224, 0.7224, 0.5397], ["Cd", "2c", 0, 0.5, 0.9592], ["C", "2c", 0, 0.5, 0.3929], ["C", "2c", 0, 0.5, 0.5185], ["C", "4e", 0.1186, 0.6186, 0.2132], ["C", "4e", 0.1183, 0.6183, 0.6985], ["C", "4e", 0.1227, 0.6227, 0.3305], ["C", "4e", 0.1228, 0.6228, 0.5809], ["O", "8f", 0.0166, 0.8268, 0.9256], ["S", "2a", 0, 0, 0]], "relaxed_in": "r²SCAN+rVV10", "starting_structure": "a measured one from the Crystallography Open Database"}, "values": {"r²SCAN_gap_without_the_coupling_eV": 2.23, "r²SCAN_gap_with_the_coupling_eV": 2.23, "valence_top_at": "A", "conduction_bottom_at": "M", "valence_spin_splitting_meV": 0, "conduction_spin_splitting_meV": 0}, "ground_state": {"method": "r²SCAN+rVV10", "program": "dft", "energy_above_hull_meV_per_atom": 237, "magnetic_order": "none"}, "notes_on_the_results": {"notes": ["Without the coupling, neither edge is a threefold level that lies clear of the other bands, so no split-off energy is given.", "Spins at the valence edge: the band's two branches lie within 1 meV of each other. At A the level is fourfold, or nearly, so no one linear coefficient describes it.", "Spins at the conduction edge: the band's two branches lie within 1 meV of each other. At M the level is fourfold, or nearly, so no one linear coefficient describes it."]}, "run_times": {"this_property": ["r²SCAN single point (52 atoms, 16 k-points): 25 s on 4 vCPUs (AMD EPYC).", "r²SCAN single point (52 atoms, 64 k-points): 18 s on 16 vCPUs (AMD EPYC).", "r²SCAN single point with band energies, 3 runs (52 atoms, 16 k-points): from 14 s (bands at 9 k-points) to 23 s (bands at 34 k-points) on 16 vCPUs (AMD EPYC), summing to 55 s.", "r²SCAN+SOC single point with band energies (52 atoms, 16 k-points, with a search for the band edges over many further k-points): 2.3 min on 16 vCPUs (AMD EPYC).", "Together these used 57 vCPU-minutes."]}}